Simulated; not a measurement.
{"formula": "RhZnIn", "space_group": "P-62m", "property": "Bader charges", "method": {"name": "r²SCAN, with Bader's analysis of the density", "program": "our DFT code", "known_error": "In our tests on over 100 crystals, our DFT code's and VASP's mean charges of an element differed by 0.01 e in the median, and by about 0.3 e at most, in perchlorates, where our DFT code's match a calculation with all the electrons."}, "notes": ["Sites are numbered by element in the order of the structure's list, and are given only where an element's atoms differ by 0.05 e or more.", "A Bader charge is not an oxidation state: in a salt it's usually smaller, and in an alloy it also counts how the atoms share the space.", "Our own script averages the atoms' charges, and gives any maximum of the density on a bond between two like atoms of a non-metal or metalloid to those atoms.", "Electrons between the atoms, as in an electride, count as an atom's unless the density has a maximum there."], "caution": "The crystal's structure or ground state is in some doubt; see the notes after the results.", "structure": {"cell": {"a": 6.691, "c": 3.875}, "sites": [["Rh", "1a", 0, 0, 0], ["Rh", "2d", "1/3", "2/3", 0.5], ["Zn", "3g", 0.2465, 0, 0.5], ["In", "3f", 0.5867, 0, 0]], "relaxed_in": "r²SCAN", "starting_structure": "a calculated one from the Alexandria database"}, "values": {"mean_charges_e": {"Rh": -0.9, "Zn": 0.3, "In": 0.6}, "charges_of_unlike_sites_e": {"Rh1": -0.95, "Rh2": -0.87}, "mean_basin_volumes_Å3": {"Rh": 19.5, "Zn": 13.1, "In": 17.5}}, "ground_state": {"method": "r²SCAN", "program": "our DFT code", "energy_above_hull_meV_per_atom": 113, "magnetic_order": "none"}, "notes_on_the_results": {"notes": ["The remaining notes are on the crystal's structure and ground state.", "Started from a learned potential's guess instead, DFT relaxes the crystal into another form, with space group P-62m and 16.27 Å³ per atom, which is 10 meV per atom lower, and which the energy above the hull doesn't count."]}, "run_times": {"this_property": ["Our DFT code, r²SCAN single point with Bader charges (9 atoms, 832 k-points): 57 s on 4 vCPUs (Intel Xeon)."]}}